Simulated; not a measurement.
{"formula": "GaSbTe3", "space_group": "P2_1/m", "property": "Mössbauer parameters", "of": {"nucleus": "121Sb"}, "method": {"name": "r²SCAN+rVV10", "program": "dft", "known_error": "In our tests its isomer shifts missed 16 measured ones by 0.5 mm/s on average, and its quadrupole couplings missed 83 measured ones of various elements, three of them Sb's, by 10% in the median."}, "notes": ["The parameters are for atoms at rest. Velocities are for the γ ray of 37.13 keV. The coupling is eQVzz, for the ground level's tabulated quadrupole moment Q of −543 mb (Stone, IAEA, INDC(NDS)-0833, 2021).", "The isomer shift is against InSb, from the density at the nucleus by a straight line that is fitted to the measured shifts of 16 sites. In our tests that line put InSb itself at +0.47 mm/s, and not at zero. How well it ranks similar crystals hasn't been tested.", "Spin–orbit coupling is left out, which can move the gradients at and beside Sb and Te. In our tests it moved some heavy elements' by next to nothing, and Bi's in Bi₂Se₃ by over half.", "Where the asymmetry is near 1, the signs and Vzz's axis say little.", "The remaining notes are on the crystal's structure and ground state.", "Without spin–orbit coupling, a narrow gap in r²SCAN+rVV10 of a compound of Sb, Te, Hg or Tl can be too wide as well as too narrow."], "structure": {"cell": {"a": 6.896, "b": 4.231, "c": 11.515, "beta": 98.62}, "sites": [["Ga", "2e", 0.0194, 0.25, 0.2578], ["Sb", "2e", 0.4421, 0.25, 0.8255], ["Te", "2e", 0.1213, 0.25, 0.6342], ["Te", "2e", 0.3933, 0.25, 0.3248], ["Te", "2e", 0.7932, 0.25, 0.0538]], "relaxed_in": "r²SCAN+rVV10", "starting_structure": "a calculated one from the Alexandria database"}, "values": {"sites": {"Sb": {"isomer_shift_mm_per_s": -6.1, "quadrupole_coupling_mm_per_s": 1.01, "Vzz_1e21_V_per_m2": 2.3, "asymmetry": 1.0}}}, "ground_state": {"method": "r²SCAN+rVV10", "program": "dft", "energy_above_hull_meV_per_atom": 45, "magnetic_order": "none"}, "notes_on_the_results": {"notes": ["At Sb the asymmetry is so near 1 that the quadrupole coupling and Vzz have no sign.", "By Löwdin's projections, Sb's valence shell holds 1.93 s and 2.71 p electrons, of which the p orbital along the axis of Vzz holds 0.90 electrons, and the two across it 0.91 each on average. These counts move charge from anions to cations, so they compare only between sites with like neighbours, and to about 0.03 electron. In our tests an imbalance of under 0.2 electron followed the gradient poorly. In a few test crystals an s electron was worth about −19 mm/s of shift, and a p electron +1."]}, "run_times": {"this_property": ["r²SCAN+rVV10 single point with electric field gradients (10 atoms, 126 k-points): 14 s on 16 vCPUs (AMD EPYC).", "r²SCAN+rVV10 single point (10 atoms, 126 k-points): 12 s on 16 vCPUs (AMD EPYC).", "Together these used 6.9 vCPU-minutes."]}}